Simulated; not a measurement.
{"formula": "CaLa2Y", "space_group": "R-3m", "property": "relaxed structure and formation energy", "method": {"name": "r²SCAN", "program": "dft", "known_error": "On alloys and other crystals with few anions or none in our tests, it missed measured formation enthalpies by 0.05 eV per atom and volumes by 1.5% on average. Its competing phases and elements may have used any of our builds. Put on one zero, their energies agreed within 0.13 meV per atom in nine of ten, but about one magnetic run in fifty ended in another state."}, "notes": ["A learned potential took the relaxation's first steps, and DFT finished it. No distortion of lower symmetry was looked for, except any that an order of spins or orbitals brings, so the crystal may be unstable against one.", "The hull is built from a list of measured and predicted phases of these elements, in the same method. Most of those were relaxed by a learned potential and then loosely by DFT, which in a few left the potential's cell as it was.", "In our tests the cohesive energies of 22 transition metals missed by 0.4 eV per atom on average, and a compound carries its elements' errors in proportion.", "The states at the Fermi level are averaged over about 0.1 eV.", "The formation energy is relative to fcc Ca, double hcp La and hcp Y (ferromagnetic in r²SCAN, unlike the real metal; the moments lower that metal by about 40 meV per Y atom).", "Our list of phases has no other structure of this formula, so none was compared."], "caution": "Some of these results are doubtful; see the notes after them.", "values": {"formation_energy_eV_per_atom": 0.04, "energy_above_hull_meV_per_atom": 40, "cohesive_energy_eV_per_atom": 3.48, "band_gap_eV": 0.0, "states_at_fermi_level_per_eV_per_atom": 1.03, "unenhanced_sommerfeld_coefficient_mJ_per_K2_per_mol_of_atoms": 2.44, "density_g_per_cm3": 4.45, "volume_Å3_per_atom": 37.98, "magnetic_order": "antiferromagnetic", "kind_of_order_is_decided_in_this_method": true, "net_moment_μB_per_formula_unit": 0.0, "dimensions_of_bonding": 3, "is_polar": false, "nearest_neighbours_Å": {"La–Y": 3.68, "Ca–Ca": 3.75}, "neighbours": {"Ca": "6 Ca at 3.75 Å and 6 La at 3.91 Å [cuboctahedron]", "La": "3 Y at 3.68 Å, 6 La at 3.75 Å and 3 Ca at 3.91 Å [cuboctahedron]", "Y": "6 La at 3.68 Å and 6 Y at 3.75 Å [cuboctahedron]"}, "lowest_mixture_of_other_formulas": [{"formula": "La", "share_of_atoms": 0.5}, {"formula": "Ca", "share_of_atoms": 0.25}, {"formula": "Y", "share_of_atoms": 0.25}], "energy_above_that_mixture_meV_per_atom": 40}, "structure": {"cell": {"a": 3.753, "c": 37.357}, "sites": [["Ca", "3a", 0, 0, 0], ["La", "6c", 0, 0, 0.2463], ["Y", "3b", 0, 0, 0.5]], "relaxed_in": "r²SCAN", "before_relaxation": {"source": "a calculated one from the Alexandria database", "space_group": "R-3m", "cell": {"a": 3.707, "c": 37.032}, "sites": [["Ca", "3a", 0, 0, 0], ["La", "6c", 0, 0, 0.2457], ["Y", "3b", 0, 0, 0.5]]}}, "notes_on_the_results": {"notes": ["DFT often gives a metal weak moments that the real one lacks, so this one's may not be real.", "In its magnetic order, a distortion shifts atoms by up to 0.01 Å, which is averaged out in the structure that is given."]}, "run_times": {"relaxation_and_ground_state": ["The learned potential PET-MAD, first guess at the structure, which DFT may not use (4 atoms): 12 s on 4 vCPUs (AMD EPYC).", "r²SCAN single point, 8 runs: from 9 s (4 atoms, 256 k-points, light settings) to 50 s (4 atoms, 392 k-points, spin-polarised, light settings) on 4 vCPUs, summing to 4.0 min.", "r²SCAN single point, 3 runs (8 atoms, 196 k-points, spin-polarised, light settings): 16 to 22 s each on 16 vCPUs (AMD EPYC), summing to 58 s.", "r²SCAN relaxation (4 atoms, 256 k-points, spin-polarised, 8 steps): 65 s on 4 vCPUs (AMD EPYC).", "r²SCAN relaxation, 3 runs (spin-polarised): from 42 s (4 atoms, 1,568 k-points, 5 steps) to 2.7 min (8 atoms, 784 k-points, 4 steps) on 16 vCPUs (AMD EPYC), summing to 4.3 min.", "r²SCAN single point with band energies (8 atoms, 784 k-points, bands at 214 k-points, spin-polarised): 2.1 min on 16 vCPUs (AMD EPYC).", "Together these used 2.3 vCPU-hours."]}}